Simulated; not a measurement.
{"formula": "C10H8Br2N2Pb", "space_group": "C2/c", "property": "electric field gradients and quadrupole couplings", "method": {"name": "r²SCAN+rVV10", "program": "dft", "known_error": "In our tests on 74 crystals, 83 quadrupole couplings of various elements lay typically 10% from the measured ones, and within 25% four times in five, though small ones can be far off."}, "notes": ["The gradients are for atoms at rest. Vzz is the tensor's principal value of largest size. A coupling is the size of eQVzz/h, for the isotope's tabulated quadrupole moment Q (Stone, IAEA, INDC(NDS)-0833, 2021). A site's number counts its element's sites in the structure's order.", "Spin–orbit coupling is left out, which can move the gradients at and beside Pb. In our tests it moved some heavy elements' by next to nothing, and Bi's in Bi₂Se₃ by over half.", "We haven't compared a gradient at Pb with measurement, so the known error doesn't cover it.", "Our tests had no ²H, and no ¹⁴N in a molecule. Where water or a CH₃, NH₃ or NH₄ group turns, a measured coupling is an average, and can be far smaller.", "The remaining notes are on the crystal's structure and ground state.", "Without spin–orbit coupling, the gap in r²SCAN+rVV10 of a halide of Tl or Pb is typically about 10% too narrow."], "caution": "Some of these results are doubtful; see the notes after them.", "values": {"sites": {"N": {"Vzz_1e21_V_per_m2": -7.17, "asymmetry": 0.11, "isotope": "14N", "quadrupole_coupling_size_MHz": 3.54, "highest_NQR_line_MHz": 2.75}, "H1": {"Vzz_1e21_V_per_m2": 2.87, "asymmetry": 0.06, "isotope": "2H", "quadrupole_coupling_size_MHz": 0.198, "highest_NQR_line_MHz": 0.152}, "H2": {"Vzz_1e21_V_per_m2": 2.69, "asymmetry": 0.08, "isotope": "2H", "quadrupole_coupling_size_MHz": 0.186, "highest_NQR_line_MHz": 0.143}, "H3": {"Vzz_1e21_V_per_m2": 2.8, "asymmetry": 0.04, "isotope": "2H", "quadrupole_coupling_size_MHz": 0.194, "highest_NQR_line_MHz": 0.147}, "H4": {"Vzz_1e21_V_per_m2": 2.76, "asymmetry": 0.05, "isotope": "2H", "quadrupole_coupling_size_MHz": 0.19, "highest_NQR_line_MHz": 0.145}, "Pb": {"Vzz_1e21_V_per_m2": -14.0, "asymmetry": 0.36}, "C1": {"Vzz_1e21_V_per_m2": 2.29, "asymmetry": 0.86}, "C2": {"Vzz_1e21_V_per_m2": 2.98, "asymmetry": 0.17}, "C3": {"Vzz_1e21_V_per_m2": 3.14, "asymmetry": 0.85}, "C4": {"Vzz_1e21_V_per_m2": 4.13, "asymmetry": 0.05}, "C5": {"Vzz_1e21_V_per_m2": 3.33, "asymmetry": 0.06}, "Br": {"Vzz_1e21_V_per_m2": -9.21, "asymmetry": 0.82, "Vzz_axis": "at 26° to the line to its nearest atom, an H", "isotope": "79Br", "quadrupole_coupling_size_MHz": 68.7, "highest_NQR_line_MHz": 38.0}}}, "structure": {"cell": {"a": 15.576, "b": 9.808, "c": 8.154, "beta": 102.27}, "sites": [["N", "8f", 0.0681, 0.2231, 0.3841], ["H", "8f", 0.0563, 0.1177, 0.8389], ["H", "8f", 0.157, 0.3313, 0.5589], ["H", "8f", 0.184, 0.1051, 0.072], ["H", "8f", 0.2369, 0.1242, 0.6902], ["Pb", "4e", 0, 0.4383, 0.25], ["C", "8f", 0.0385, 0.1012, 0.3209], ["C", "8f", 0.0795, 0.0189, 0.8883], ["C", "8f", 0.137, 0.2296, 0.5133], ["C", "8f", 0.1517, 0.0119, 0.0207], ["C", "8f", 0.1812, 0.1146, 0.5854], ["Br", "8f", 0.1268, 0.3884, 0.0238]], "relaxed_in": "r²SCAN+rVV10", "starting_structure": "a measured one from the Crystallography Open Database"}, "ground_state": {"method": "r²SCAN+rVV10", "program": "dft", "energy_above_hull_meV_per_atom": 187, "magnetic_order": "none"}, "notes_on_the_results": {"notes": ["By Löwdin's projections, Br's p orbital along the axis of Vzz holds 1.93 electrons, and the two across it 1.81 each on average. These counts move charge from anions to cations, so they compare only between sites with like neighbours, and to about 0.03 electron. In our tests an imbalance of under 0.2 electron followed the gradient poorly.", "Where the asymmetry is near 1, Vzz's sign and axis say little."]}, "run_times": {"this_property": ["r²SCAN+rVV10 single point with electric field gradients (46 atoms, 64 k-points): 22 s on 16 vCPUs (AMD EPYC).", "r²SCAN+rVV10 single point (46 atoms, 64 k-points): 29 s on 16 vCPUs (AMD EPYC).", "Together these used 14 vCPU-minutes."]}}